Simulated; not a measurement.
{"formula": "Mn4GaSiC2", "space_group": "P-6m2", "property": "magnetic ground state among collinear orders", "method": {"name": "r²SCAN", "program": "dft", "known_error": "On metals of V to Ni other than oxides and halides in our tests, it told rightly whether a magnet has a net moment or is an antiferromagnet in 82 of 96, made strong magnets' net moments 14% too large on average, and gave moments to 13 of 22 that have no magnetic order. Its competing phases and elements may have used any of our builds. Put on one zero, their energies agreed within 0.13 meV per atom in nine of ten, but about one magnetic run in fifty ended in another state."}, "notes": ["The moments are spins alone, and a site's is that within a sphere whose radius is about 0.4 of its atom's shortest bond.", "A label such as Mn1 counts that element's sites, in the structure's order.", "Plain r²SCAN's moments in the antiferromagnetic metals that we tested were about right where the measured ones are large, but 1 to 2 μB too high where those are about 2 μB or less. Plain r²SCAN also gives moments, small or large, to many metals that have no magnetic order."], "caution": "Some of these results are doubtful; see the notes after them.", "values": {"magnetic_order": "antiferromagnetic", "kind_of_order_is_decided_in_this_method": true, "net_moment_μB_per_formula_unit": 0.0, "site_moments_μB": {"Mn1": [2.2, -2.2], "Mn2": [2.22, -2.22], "C": [0.24, -0.24]}, "list_of_orders": [{"order": "spins opposed in none of the Mn1–Mn2 pairs at 2.73 Å, none of the Mn1–Mn1 pairs at 3.68 Å and all of the Mn2–Mn2 pairs at 4.10 Å", "energy_meV_per_magnetic_atom": -10.9}, {"order": "the ground state's order (spins opposed in none of the Mn1–Mn2 pairs at 2.73 Å, all of the Mn1–Mn1 pairs at 3.68 Å and all of the Mn2–Mn2 pairs at 4.10 Å)", "energy_meV_per_magnetic_atom": -9.9}, {"order": "spins opposed in half of the Mn1–Mn2 pairs at 2.73 Å, none of the Mn1–Mn1 pairs at 3.68 Å and all of the Mn2–Mn2 pairs at 4.10 Å", "energy_meV_per_magnetic_atom": -5.6}, {"order": "spins opposed in all of the Mn1–Mn2 pairs at 2.73 Å, all of the Mn1–Mn1 pairs at 3.68 Å and all of the Mn2–Mn2 pairs at 4.10 Å", "energy_meV_per_magnetic_atom": -0.8}, {"order": "parallel spins", "energy_meV_per_magnetic_atom": 0}]}, "structure": {"cell": {"a": 2.853, "c": 12.311}, "sites": [["Mn", "2g", 0, 0, 0.3455], ["Mn", "2h", "1/3", "2/3", 0.1679], ["Ga", "1a", 0, 0, 0], ["Si", "1d", "1/3", "2/3", 0.5], ["C", "2i", "2/3", "1/3", 0.2541]], "relaxed_in": "r²SCAN", "starting_structure": "a calculated one from the Open Quantum Materials Database"}, "ground_state": {"method": "r²SCAN", "program": "dft", "energy_above_hull_meV_per_atom": 82}, "notes_on_the_results": {"notes": ["By their coarse meshes of k-points, the list's energies can be several meV off.", "Spins are parallel out to 2.85 Å, and opposed in all of the Mn1–Mn1 pairs at 3.80 Å and in none of the Mn1–Mn2 pairs at 3.95 Å. The spins form (001) layers 2.2 to 4.1 Å apart, two up and two down.", "This is the lowest state found from 24 collinear starts. The list's distances and energies, per Mn, are from rougher runs with fewer k-points, on the structure relaxed from parallel spins. With the two compared states relaxed and with the full k-points, this state lies 22 meV per Mn below parallel spins. The order that is lowest in the list has no final run to set against this one, so the pattern of the opposed spins is in doubt. The list leaves out further states, from −3.0 up.", "This order ends lower than in the list, after a relaxation that strains the crystal by up to 1.8%."]}}